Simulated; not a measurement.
{"title": "Infrared bands before and after a step. Next cycle's ligand exchange, on α-cristobalite SiO₂(101) with 4.9 single silanols per nm²: first ZrCl₄ binds at O–H and loses Cl as HCl; then H₂O replaces the grafted group's Cl with OH, releasing HCl (three times); and in this step HfCl₄ binds at the grafted group's O–H and loses Cl as HCl", "sort": "next cycle's ligand exchange", "process": "Steps of this sort occur in a precursor's half-cycle of atomic layer deposition. These molecules and this surface are one of many combinations that were calculated for comparison, and need not be a working process.", "equation": "Zr–O–H* + HfCl₄ → Zr–O–HfCl₃* + HCl", "notation": "A star marks what is bound to the surface. The atoms before a grafted atom count the surface's hydrogens that its ligands have taken, and it may be bonded to more.", "surface": "α-cristobalite SiO₂(101) with 4.9 single silanols per nm², carrying the product of O–H* + ZrCl₄ → O–ZrCl₃* + HCl, and then of O–ZrCl₃* + H₂O → O–ZrCl₂(OH)* + HCl, and then of O–ZrCl₂(OH)* + H₂O → O–ZrCl(OH)₂* + HCl, and then of O–ZrCl(OH)₂* + H₂O → O–Zr(OH)₃* + HCl. Its Zr atom is bonded to one O and one OH of the face's own", "molecules": ["ZrCl₄, zirconium tetrachloride", "H₂O, water", "HfCl₄, hafnium tetrachloride", "HCl, hydrogen chloride"], "series": [{"series": "on α-cristobalite SiO₂(101) with 4.9 single silanols per nm²: first ZrCl₄ binds at O–H and loses Cl as HCl; then H₂O replaces the grafted group's Cl with OH, releasing HCl (three times); and in this step MCl₄ binds at the grafted group's O–H and loses Cl as HCl", "what_changes": "the central atom M", "here": "Hf"}, {"series": "on α-cristobalite SiO₂(101) with 4.9 single silanols per nm²: first ZrCl₄ binds at O–H and loses Cl as HCl; then H₂O replaces the grafted group's Cl with OH, releasing HCl (three times); and in this step HfL₄ binds at the grafted group's O–H and loses L as HL", "what_changes": "the ligand L", "here": "Cl"}, {"series": "on α-cristobalite SiO₂(101) with 4.9 single silanols per nm², at a grafted M–OH: HfCl₄ binds at O–H and loses Cl as HCl", "what_changes": "the hydroxide or amide that is grafted beneath", "here": "Zr(OH)₃"}], "method": {"structures": "The slab was cut from the bulk crystal, with two sheets of tetrahedra. Its lowest layers are held at the bulk's places, and their cut bonds are capped with H. Its top was annealed with the learned potential PET-MAD-S 1.6, and r²SCAN+rVV10 then chose among several forms. The cell has r²SCAN+rVV10's own lattice constants. A learned potential (or in a few steps a rule) proposed the step's product, and r²SCAN+rVV10 in our DFT code relaxed it and the surface before the step. Lower forms may exist. The periodic cell is 12.86 by 12.86 Å at 99°, with about 10 Å of vacuum along z. For this record each method relaxed all but the 40 held atoms again, in that same cell, by our quasi-Newton optimiser on VASP's forces, to 0.015 eV/Å unless a doubt says otherwise.", "dft": "Plane-wave PAW DFT in VASP 6.6.1, with a cutoff of 520 eV, the Γ point alone, Gaussian smearing of 0.01 eV, a dipole correction, and no spin unless a note says so. A value is r²SCAN+rVV10's unless it names another method.", "vibrations": "Each method's force constants are from central differences of its forces, at ±0.03 Å, or ±0.015 Å for an H on C, N, O, F or another H. Only the atoms whose positions are listed move: the added and the reacting groups, some other groups whose bond to H the step stretches, shortens or turns, and some of the atoms that hold them. The others are held in place, and atoms that a translation of the slab relates share their constants.", "bands": "A band gathers nearby modes with one assignment, and gives their summed intensity and their mean wavenumber, weighted by the intensities of r²SCAN+rVV10's modes. Another method's modes, and those with every moving H replaced by D, are matched by overlap, and left out where that is poor. Modes under 300 cm⁻¹ aren't given, nor the slab's own, nor most that are dark because like groups move out of phase. A band's coupling is the kinetic energy that the held neighbours would have as free masses, as a share of its own. It's stated from 4%, where the band is less sure, and the band is left out from 8%, or from 30% for a ligand's own motion. Some that are given still lie among the slab's own phonons, and would mix with them.", "assignments": "Our code makes the assignments, by each bond's share of the potential energy and the bends' kinetic energies. Shares are rough for bends, and for bonds in a ring or a bridge, so a name with a share under half is unsure too. “On” lists a group's bonded neighbours, and a dash says nothing of a bond's order. Symmetric and antisymmetric compare a bridge's bonds to like atoms, and otherwise the like bonds of the atom that is named first. A group is called hydrogen-bonded if its H points towards a C, N, O or F within 2.2 Å, and weakly so within 2.6 Å. Those limits are 2.3 and 2.9 Å for a heavier chalcogen or halogen, and 1.8 and 2.05 Å for a hydride. A force constant is the Cartesian one between the bond's two atoms, along the bond, and not a valence one.", "intensities": "An intensity is the usual double-harmonic one, per mole of cells, for only the named directions of the field. The normal one is from the slope of the whole cell's dipole, so it includes the slab's screening, and is that for a field in the vacuum. The in-plane one sums both directions, from PBEsol's Born charges by perturbation theory, with no dipole correction. These are rough on so few k-points, and what their sum misses zero by is taken off the slab's own heavy atoms. ", "anharmonicity": "“With anharmonicity” is an estimate for stretches of H, which takes each bond as a Morse oscillator whose exponent is from DFT's forces at ±0.06 Å, with one exponent for all of a carbon's H. It's rough for hydrogen-bonded groups."}, "known_errors": ["Against 27 measured bands of groups on oxides and nitrides, mostly as powders or films, r²SCAN+rVV10's wavenumbers (with anharmonicity for stretches of H, and otherwise harmonic) are a median 1.5% off, or 27 cm⁻¹, with 11 too high. 25 are within 6%, and the worst is 9% off. Of 24 differences of 20 cm⁻¹ or more between like bands, 19 have the right sign, and their median error is 60%. 2 more measured bands couldn't be matched with a calculated one. 1 hadn't finished, and couldn't turn the verdict. That missed our marks, which were a median of 2.5%, nine in ten within 6%, four signs in five, and differences to 50%.", "Intensities weren't checked on surfaces. In 21 measured bands of 8 small gases, r²SCAN+rVV10's are a median 18% off, and lie between 0.7 and 1.6 times the measured ones, which are themselves unsure by 10 to 20%.", "On 10 structures, letting one more shell of atoms move moved the bands above 1200 cm⁻¹ by a median of under 0.1% (at most 0.9%), and moved or split the lower ones by a median 0.7% (at most 7.4%). The former's intensities of over 10 km/mol changed by a median of under 1% (at most 87%).", "On 10 structures, a cutoff of 800 eV with finer grids (or on a metal a finer k-mesh and semicore shells) moved the bands above 1200 cm⁻¹ by a median 0.4% (at most 0.9%), and moved or split the lower ones by a median 0.2% (at most 2.1%). The former's intensities of over 10 km/mol changed by a median 3% (at most 25%).", "Wavenumbers are unscaled, and are for this one structure at rest, with its periodic images moving in phase. Overtones, Fermi resonances, line widths, temperature, other conformers and sites, and coupling to groups that are held are all left out."], "before_the_step": {"moving_atoms": "ZrSi₈H₁₀O₁₁", "modes_given": "31 of 90", "bands": [{"assignment": "O–H stretch of OH on Zr", "at": "O117", "modes": 1, "harmonic_per_cm": {"r²SCAN+rVV10": 3917, "rev-vdW-DF2": 3796, "PBEsol": 3819}, "with_anharmonicity_per_cm": 3732, "harmonic_with_D_per_cm": 2856, "normal_intensity_km_per_mol": {"r²SCAN+rVV10": 120, "rev-vdW-DF2": 120, "PBEsol": 140}, "in_plane_intensity_km_per_mol": {"PBEsol": 77}, "bond_Å": {"r²SCAN+rVV10": 0.955, "rev-vdW-DF2": 0.965, "PBEsol": 0.965}, "force_constant_eV_per_Å2": 52.9}, {"assignment": "O–H stretch of OH on Zr", "at": "O112", "modes": 1, "harmonic_per_cm": {"r²SCAN+rVV10": 3841, "rev-vdW-DF2": 3717, "PBEsol": 3742}, "with_anharmonicity_per_cm": 3655, "harmonic_with_D_per_cm": 2797, "normal_intensity_km_per_mol": {"r²SCAN+rVV10": 0.2, "rev-vdW-DF2": 0.4, "PBEsol": 0.5}, "in_plane_intensity_km_per_mol": {"PBEsol": 150}, "bond_Å": {"r²SCAN+rVV10": 0.96, "rev-vdW-DF2": 0.97, "PBEsol": 0.97}, "force_constant_eV_per_Å2": 50.8}, {"assignment": "O–H stretch of OH on Zr", "at": "O114", "modes": 1, "harmonic_per_cm": {"r²SCAN+rVV10": 3801, "rev-vdW-DF2": 3678, "PBEsol": 3705}, "with_anharmonicity_per_cm": 3617, "harmonic_with_D_per_cm": 2766, "normal_intensity_km_per_mol": {"r²SCAN+rVV10": 18, "rev-vdW-DF2": 16, "PBEsol": 20}, "in_plane_intensity_km_per_mol": {"PBEsol": 55}, "bond_Å": {"r²SCAN+rVV10": 0.963, "rev-vdW-DF2": 0.973, "PBEsol": 0.973}, "force_constant_eV_per_Å2": 49.4}, {"assignment": "O–H stretch of OH on Si", "at": "O105", "modes": 1, "harmonic_per_cm": {"r²SCAN+rVV10": 3796, "rev-vdW-DF2": 3653, "PBEsol": 3670}, "with_anharmonicity_per_cm": 3609, "harmonic_with_D_per_cm": 2764, "normal_intensity_km_per_mol": {"r²SCAN+rVV10": 6.9, "rev-vdW-DF2": 6.2, "PBEsol": 6.6}, "in_plane_intensity_km_per_mol": {"PBEsol": 200}, "bond_Å": {"r²SCAN+rVV10": 0.963, "rev-vdW-DF2": 0.975, "PBEsol": 0.975}, "force_constant_eV_per_Å2": 49.3}, {"assignment": "O–H stretch of weakly hydrogen-bonded OH on Si", "at": "O99 O106", "modes": 2, "harmonic_per_cm": {"r²SCAN+rVV10": 3762, "rev-vdW-DF2": 3622, "PBEsol": 3604}, "range_per_cm": [3748, 3775], "by_field_per_cm": {"normal": 3751, "in_plane": 3762}, "with_anharmonicity_per_cm": 3570, "harmonic_with_D_per_cm": 2740, "normal_intensity_km_per_mol": {"r²SCAN+rVV10": 17, "rev-vdW-DF2": 16, "PBEsol": 13}, "in_plane_intensity_km_per_mol": {"PBEsol": 680}, "bond_Å": {"r²SCAN+rVV10": 0.965, "rev-vdW-DF2": 0.976, "PBEsol": 0.978}, "force_constant_eV_per_Å2": 48.7, "hydrogen_bond": "2.52 Å from H to O"}, {"assignment": "O–H stretch of OH on Si and Zr", "at": "O103", "modes": 1, "harmonic_per_cm": {"r²SCAN+rVV10": 3702, "rev-vdW-DF2": 3581, "PBEsol": 3548}, "with_anharmonicity_per_cm": 3511, "harmonic_with_D_per_cm": 2694, "normal_intensity_km_per_mol": {"r²SCAN+rVV10": 13, "rev-vdW-DF2": 13, "PBEsol": 23}, "in_plane_intensity_km_per_mol": {"PBEsol": 160}, "bond_Å": {"r²SCAN+rVV10": 0.969, "rev-vdW-DF2": 0.979, "PBEsol": 0.982}, "force_constant_eV_per_Å2": 46.5}, {"assignment": "O–H stretch of weakly hydrogen-bonded OH on Si", "at": "O100", "modes": 1, "harmonic_per_cm": {"r²SCAN+rVV10": 3688, "rev-vdW-DF2": 3529, "PBEsol": 3479}, "with_anharmonicity_per_cm": 3490, "harmonic_with_D_per_cm": 2687, "normal_intensity_km_per_mol": {"r²SCAN+rVV10": 16, "rev-vdW-DF2": 15, "PBEsol": 14}, "in_plane_intensity_km_per_mol": {"PBEsol": 530}, "bond_Å": {"r²SCAN+rVV10": 0.969, "rev-vdW-DF2": 0.981, "PBEsol": 0.985}, "force_constant_eV_per_Å2": 46.9, "hydrogen_bond": "2.30 Å from H to O"}, {"assignment": "O–H stretch of hydrogen-bonded OH on Si", "at": "O97", "modes": 1, "harmonic_per_cm": {"r²SCAN+rVV10": 3370, "rev-vdW-DF2": 3232, "PBEsol": 3115}, "with_anharmonicity_per_cm": 3105, "harmonic_with_D_per_cm": 2462, "normal_intensity_km_per_mol": {"r²SCAN+rVV10": 350, "rev-vdW-DF2": 350, "PBEsol": 400}, "in_plane_intensity_km_per_mol": {"PBEsol": 1000}, "bond_Å": {"r²SCAN+rVV10": 0.982, "rev-vdW-DF2": 0.994, "PBEsol": 1.002}, "force_constant_eV_per_Å2": 40.1, "hydrogen_bond": "1.78 Å from H to O"}, {"assignment": "O–H stretch of hydrogen-bonded OH on Si", "at": "O104", "modes": 1, "harmonic_per_cm": {"r²SCAN+rVV10": 3334, "rev-vdW-DF2": 3196, "PBEsol": 3055}, "with_anharmonicity_per_cm": 3067, "harmonic_with_D_per_cm": 2434, "normal_intensity_km_per_mol": {"r²SCAN+rVV10": 95, "rev-vdW-DF2": 88, "PBEsol": 140}, "in_plane_intensity_km_per_mol": {"PBEsol": 2600}, "bond_Å": {"r²SCAN+rVV10": 0.984, "rev-vdW-DF2": 0.997, "PBEsol": 1.006}, "force_constant_eV_per_Å2": 39.1, "hydrogen_bond": "1.77 Å from H to O"}, {"assignment": "bend of OH on Si", "at": "O104", "modes": 1, "harmonic_per_cm": {"r²SCAN+rVV10": 1086, "rev-vdW-DF2": 1074, "PBEsol": 1107}, "harmonic_with_D_per_cm": 809, "normal_intensity_km_per_mol": {"r²SCAN+rVV10": 38, "rev-vdW-DF2": 32, "PBEsol": 27}, "in_plane_intensity_km_per_mol": {"PBEsol": 44}}, {"assignment": "Si–O stretch of O on Si and Zr", "at": "O98", "share_percent": 43, "modes": 1, "harmonic_per_cm": {"r²SCAN+rVV10": 1039, "rev-vdW-DF2": 1010, "PBEsol": 1010}, "harmonic_with_D_per_cm": 1031, "normal_intensity_km_per_mol": {"r²SCAN+rVV10": 580, "rev-vdW-DF2": 490, "PBEsol": 420}, "in_plane_intensity_km_per_mol": {"PBEsol": 80}, "bond_Å": {"r²SCAN+rVV10": 1.609, "rev-vdW-DF2": 1.622, "PBEsol": 1.621}, "force_constant_eV_per_Å2": 26.2}, {"assignment": "bend of OH on Si and Zr", "at": "O103", "share_percent": 36, "mixed_with": "bend of OH on Si (20%); Si–O stretch of OH on Si (18%)", "modes": 1, "harmonic_per_cm": {"r²SCAN+rVV10": 992, "rev-vdW-DF2": 963}, "normal_intensity_km_per_mol": {"r²SCAN+rVV10": 7.6, "rev-vdW-DF2": 4.2}}, {"assignment": "bend of OH on Si", "at": "O100", "share_percent": 51, "mixed_with": "Si–O stretch of OH on Si (17%)", "modes": 1, "harmonic_per_cm": {"r²SCAN+rVV10": 989, "rev-vdW-DF2": 978, "PBEsol": 992}, "normal_intensity_km_per_mol": {"r²SCAN+rVV10": 13, "rev-vdW-DF2": 2.0, "PBEsol": 1.0}, "in_plane_intensity_km_per_mol": {"PBEsol": 92}}, {"assignment": "Si–O stretch of OH on Si", "at": "O97 O99 O100 O104 O105 O106", "share_percent": 58, "mixed_with": "motion of the slab's own bonds (19%); bend of OH on Si (17%)", "modes": 7, "harmonic_per_cm": {"r²SCAN+rVV10": 950, "rev-vdW-DF2": 928, "PBEsol": 939}, "range_per_cm": [914, 1011], "by_field_per_cm": {"normal": 941, "in_plane": 956}, "harmonic_with_D_per_cm": 925, "normal_intensity_km_per_mol": {"r²SCAN+rVV10": 400, "rev-vdW-DF2": 470, "PBEsol": 480}, "in_plane_intensity_km_per_mol": {"PBEsol": 540}, "bond_Å": {"r²SCAN+rVV10": 1.619, "rev-vdW-DF2": 1.633, "PBEsol": 1.628}, "force_constant_eV_per_Å2": 27.9}, {"assignment": "Si–O stretch of OH on Si", "at": "O106", "share_percent": 48, "mixed_with": "bend of OH on Si (34%); motion of the slab's own bonds (17%)", "modes": 1, "harmonic_per_cm": {"r²SCAN+rVV10": 892, "rev-vdW-DF2": 868, "PBEsol": 881}, "normal_intensity_km_per_mol": {"r²SCAN+rVV10": 0.6, "rev-vdW-DF2": 2.5, "PBEsol": 2.1}, "in_plane_intensity_km_per_mol": {"PBEsol": 210}, "bond_Å": {"r²SCAN+rVV10": 1.627, "rev-vdW-DF2": 1.641, "PBEsol": 1.638}, "force_constant_eV_per_Å2": 26.9}, {"assignment": "bend of OH on Si", "at": "O99 O105", "share_percent": 53, "mixed_with": "Si–O stretch of OH on Si (29%); motion of the slab's own bonds (16%)", "modes": 2, "harmonic_per_cm": {"r²SCAN+rVV10": 885, "rev-vdW-DF2": 867, "PBEsol": 879}, "range_per_cm": [874, 902], "by_field_per_cm": {"normal": 901, "in_plane": 878}, "normal_intensity_km_per_mol": {"r²SCAN+rVV10": 66, "rev-vdW-DF2": 1.6, "PBEsol": 28}, "in_plane_intensity_km_per_mol": {"PBEsol": 100}}, {"assignment": "Si–O stretch of OH on Si and Zr", "at": "O103", "modes": 1, "harmonic_per_cm": {"r²SCAN+rVV10": 859, "rev-vdW-DF2": 834, "PBEsol": 831}, "harmonic_with_D_per_cm": 861, "normal_intensity_km_per_mol": {"r²SCAN+rVV10": 19, "rev-vdW-DF2": 14, "PBEsol": 16}, "in_plane_intensity_km_per_mol": {"PBEsol": 170}, "bond_Å": {"r²SCAN+rVV10": 1.665, "rev-vdW-DF2": 1.679, "PBEsol": 1.675}, "force_constant_eV_per_Å2": 20.4}, {"assignment": "torsion of OH on Si", "at": "O97 O104", "share_percent": 59, "modes": 2, "harmonic_per_cm": {"r²SCAN+rVV10": 823, "rev-vdW-DF2": 804, "PBEsol": 862}, "range_per_cm": [812, 833], "by_field_per_cm": {"normal": 812, "in_plane": 823}, "harmonic_with_D_per_cm": 575, "normal_intensity_km_per_mol": {"r²SCAN+rVV10": 16, "rev-vdW-DF2": 20, "PBEsol": 10}, "in_plane_intensity_km_per_mol": {"PBEsol": 230}}, {"assignment": "bend of OH on Zr", "at": "O114", "share_percent": 41, "mixed_with": "motion of the slab's own bonds (21%); torsion of OH on Si (18%)", "coupling_percent": 13, "modes": 1, "harmonic_per_cm": {"r²SCAN+rVV10": 643, "rev-vdW-DF2": 626, "PBEsol": 635}, "normal_intensity_km_per_mol": {"r²SCAN+rVV10": 0.6, "rev-vdW-DF2": 0.0, "PBEsol": 1.2}, "in_plane_intensity_km_per_mol": {"PBEsol": 850}}, {"assignment": "Zr–O stretch of OH on Zr", "at": "O112 O114", "share_percent": 60, "mixed_with": "bend of OH on Zr (19%)", "coupling_percent": 5, "modes": 2, "harmonic_per_cm": {"r²SCAN+rVV10": 548, "rev-vdW-DF2": 531, "PBEsol": 527}, "range_per_cm": [530, 550], "by_field_per_cm": {"normal": 530, "in_plane": 548}, "harmonic_with_D_per_cm": 521, "normal_intensity_km_per_mol": {"r²SCAN+rVV10": 11, "rev-vdW-DF2": 4.5, "PBEsol": 13}, "in_plane_intensity_km_per_mol": {"PBEsol": 320}, "bond_Å": {"r²SCAN+rVV10": 2.034, "rev-vdW-DF2": 2.043, "PBEsol": 2.042}, "force_constant_eV_per_Å2": 13.4}, {"assignment": "torsion of OH on Zr", "at": "O114", "share_percent": 73, "coupling_percent": 10, "modes": 1, "harmonic_per_cm": {"r²SCAN+rVV10": 440, "rev-vdW-DF2": 410, "PBEsol": 412}, "harmonic_with_D_per_cm": 330, "normal_intensity_km_per_mol": {"r²SCAN+rVV10": 23, "rev-vdW-DF2": 15, "PBEsol": 8.8}, "in_plane_intensity_km_per_mol": {"PBEsol": 15}}], "strongest_left_out_for_their_coupling": ["torsion of OH on Si", "Zr–O stretch of OH on Zr", "antisymmetric Zr–O stretch of OH on Zr", "bend of OH on Si and Zr", "torsion of OH on Zr", "Zr–O stretch of OH on Si and Zr"], "agreement": "rev-vdW-DF2's wavenumbers lie a mean 3.1% below r²SCAN+rVV10's, and it agrees on the order of 51 of 51 pairs of bands 20 to 200 cm⁻¹ apart. PBEsol's wavenumbers lie a mean 2.7% below r²SCAN+rVV10's, and it agrees on the order of 43 of 44 pairs of bands 20 to 200 cm⁻¹ apart.", "positions_Å": "Si73 4.95 7.43 11.15; Si74 1.25 10.59 11.10; Si75 -6.22 16.99 11.13; Si76 -2.43 13.81 11.12; Si81 5.08 12.33 11.45; Si82 1.31 15.46 11.55; Si83 8.80 9.13 11.55; Si84 -2.42 18.60 11.50; O97 5.20 7.99 12.65; O98 1.49 11.19 12.57; O99 -6.10 17.59 12.63; O100 -2.20 14.47 12.59; H101 -5.22 17.81 12.95; H102 -1.29 14.44 12.92; O103 4.76 11.66 12.95; O104 0.98 14.82 12.99; O105 8.66 8.49 13.03; O106 -2.75 17.89 12.92; H107 5.30 10.90 13.21; H108 1.67 14.32 13.48; H109 7.87 7.95 13.19; H110 -2.42 16.99 13.06; Zr111 2.69 11.39 14.11; O112 2.94 13.37 14.27; H113 3.71 13.94 14.28; O114 3.85 9.72 14.30; H115 4.61 8.59 13.14; H116 3.61 9.11 15.01; O117 1.62 11.03 15.66; H118 1.04 11.21 16.40"}, "after_the_step": {"moving_atoms": "HfZrSi₈H₉O₁₁Cl₃", "modes_given": "35 of 99", "bands": [{"assignment": "O–H stretch of OH on Zr", "at": "O112", "modes": 1, "harmonic_per_cm": {"r²SCAN+rVV10": 3845, "rev-vdW-DF2": 3720, "PBEsol": 3738}, "with_anharmonicity_per_cm": 3660, "harmonic_with_D_per_cm": 2801, "normal_intensity_km_per_mol": {"r²SCAN+rVV10": 33, "rev-vdW-DF2": 32, "PBEsol": 35}, "in_plane_intensity_km_per_mol": {"PBEsol": 170}, "bond_Å": {"r²SCAN+rVV10": 0.959, "rev-vdW-DF2": 0.97, "PBEsol": 0.97}, "force_constant_eV_per_Å2": 50.8}, {"assignment": "O–H stretch of OH on Si", "at": "O105", "modes": 1, "harmonic_per_cm": {"r²SCAN+rVV10": 3809, "rev-vdW-DF2": 3662, "PBEsol": 3650}, "with_anharmonicity_per_cm": 3621, "harmonic_with_D_per_cm": 2774, "normal_intensity_km_per_mol": {"r²SCAN+rVV10": 3.5, "rev-vdW-DF2": 2.2, "PBEsol": 0.9}, "in_plane_intensity_km_per_mol": {"PBEsol": 320}, "bond_Å": {"r²SCAN+rVV10": 0.962, "rev-vdW-DF2": 0.974, "PBEsol": 0.975}, "force_constant_eV_per_Å2": 49.9}, {"assignment": "O–H stretch of OH on Hf and Zr", "at": "O117", "modes": 1, "harmonic_per_cm": {"r²SCAN+rVV10": 3796, "rev-vdW-DF2": 3665, "PBEsol": 3686}, "with_anharmonicity_per_cm": 3608, "harmonic_with_D_per_cm": 2764, "normal_intensity_km_per_mol": {"r²SCAN+rVV10": 1.9, "rev-vdW-DF2": 0.8, "PBEsol": 0.3}, "in_plane_intensity_km_per_mol": {"PBEsol": 120}, "bond_Å": {"r²SCAN+rVV10": 0.963, "rev-vdW-DF2": 0.973, "PBEsol": 0.974}, "force_constant_eV_per_Å2": 49.4}, {"assignment": "O–H stretch of weakly hydrogen-bonded OH on Si", "at": "O99 O100", "modes": 2, "harmonic_per_cm": {"r²SCAN+rVV10": 3763, "rev-vdW-DF2": 3613, "PBEsol": 3604}, "range_per_cm": [3747, 3780], "with_anharmonicity_per_cm": 3572, "harmonic_with_D_per_cm": 2741, "normal_intensity_km_per_mol": {"r²SCAN+rVV10": 26, "rev-vdW-DF2": 22, "PBEsol": 20}, "in_plane_intensity_km_per_mol": {"PBEsol": 540}, "bond_Å": {"r²SCAN+rVV10": 0.965, "rev-vdW-DF2": 0.977, "PBEsol": 0.978}, "force_constant_eV_per_Å2": 48.7, "hydrogen_bond": "2.58 Å from H to O"}, {"assignment": "O–H stretch of weakly hydrogen-bonded OH on Si", "at": "O106", "modes": 1, "harmonic_per_cm": {"r²SCAN+rVV10": 3694, "rev-vdW-DF2": 3547, "PBEsol": 3536}, "with_anharmonicity_per_cm": 3491, "harmonic_with_D_per_cm": 2690, "normal_intensity_km_per_mol": {"r²SCAN+rVV10": 170, "rev-vdW-DF2": 180, "PBEsol": 220}, "in_plane_intensity_km_per_mol": {"PBEsol": 500}, "bond_Å": {"r²SCAN+rVV10": 0.968, "rev-vdW-DF2": 0.979, "PBEsol": 0.981}, "force_constant_eV_per_Å2": 46.6, "hydrogen_bond": "2.40 Å from H to Cl"}, {"assignment": "O–H stretch of weakly hydrogen-bonded OH on Si", "at": "O97", "modes": 1, "harmonic_per_cm": {"r²SCAN+rVV10": 3636, "rev-vdW-DF2": 3480, "PBEsol": 3392}, "with_anharmonicity_per_cm": 3427, "harmonic_with_D_per_cm": 2648, "normal_intensity_km_per_mol": {"r²SCAN+rVV10": 160, "rev-vdW-DF2": 180, "PBEsol": 340}, "in_plane_intensity_km_per_mol": {"PBEsol": 280}, "bond_Å": {"r²SCAN+rVV10": 0.971, "rev-vdW-DF2": 0.983, "PBEsol": 0.988}, "force_constant_eV_per_Å2": 45.2, "hydrogen_bond": "2.37 Å from H to Cl"}, {"assignment": "O–H stretch of weakly hydrogen-bonded OH on Si and Zr", "at": "O103", "modes": 1, "harmonic_per_cm": {"r²SCAN+rVV10": 3562, "rev-vdW-DF2": 3433, "PBEsol": 3456}, "with_anharmonicity_per_cm": 3361, "harmonic_with_D_per_cm": 2594, "normal_intensity_km_per_mol": {"r²SCAN+rVV10": 2.1, "rev-vdW-DF2": 8.7, "PBEsol": 2.0}, "in_plane_intensity_km_per_mol": {"PBEsol": 370}, "bond_Å": {"r²SCAN+rVV10": 0.977, "rev-vdW-DF2": 0.989, "PBEsol": 0.989}, "force_constant_eV_per_Å2": 43.5, "hydrogen_bond": "2.31 Å from H to O"}, {"assignment": "O–H stretch of hydrogen-bonded OH on Si", "at": "O104", "modes": 1, "harmonic_per_cm": {"r²SCAN+rVV10": 3546, "rev-vdW-DF2": 3402, "PBEsol": 3300}, "with_anharmonicity_per_cm": 3315, "harmonic_with_D_per_cm": 2587, "normal_intensity_km_per_mol": {"r²SCAN+rVV10": 130, "rev-vdW-DF2": 140, "PBEsol": 180}, "in_plane_intensity_km_per_mol": {"PBEsol": 1300}, "bond_Å": {"r²SCAN+rVV10": 0.973, "rev-vdW-DF2": 0.985, "PBEsol": 0.992}, "force_constant_eV_per_Å2": 43.7, "hydrogen_bond": "1.89 Å from H to O"}, {"assignment": "bend of OH on Si and Zr", "at": "O103", "modes": 1, "harmonic_per_cm": {"r²SCAN+rVV10": 1099, "rev-vdW-DF2": 1081, "PBEsol": 1048}, "normal_intensity_km_per_mol": {"r²SCAN+rVV10": 150, "rev-vdW-DF2": 120, "PBEsol": 230}, "in_plane_intensity_km_per_mol": {"PBEsol": 100}}, {"assignment": "Si–O stretch of O on Si and Zr", "at": "O98", "share_percent": 62, "mixed_with": "Zr–O stretch of O on Si and Zr (17%)", "modes": 1, "harmonic_per_cm": {"r²SCAN+rVV10": 1014, "rev-vdW-DF2": 984, "PBEsol": 996}, "harmonic_with_D_per_cm": 1017, "normal_intensity_km_per_mol": {"r²SCAN+rVV10": 400, "rev-vdW-DF2": 380, "PBEsol": 280}, "in_plane_intensity_km_per_mol": {"PBEsol": 170}, "bond_Å": {"r²SCAN+rVV10": 1.62, "rev-vdW-DF2": 1.632, "PBEsol": 1.628}, "force_constant_eV_per_Å2": 24.1}, {"assignment": "Si–O stretch of OH on Si", "at": "O97 O99 O100 O104 O105 O106", "share_percent": 57, "mixed_with": "motion of the slab's own bonds (21%); bend of OH on Si (19%)", "modes": 6, "harmonic_per_cm": {"r²SCAN+rVV10": 969, "rev-vdW-DF2": 950, "PBEsol": 961}, "range_per_cm": [953, 998], "harmonic_with_D_per_cm": 944, "normal_intensity_km_per_mol": {"r²SCAN+rVV10": 70, "rev-vdW-DF2": 44, "PBEsol": 67}, "in_plane_intensity_km_per_mol": {"PBEsol": 310}, "bond_Å": {"r²SCAN+rVV10": 1.619, "rev-vdW-DF2": 1.632, "PBEsol": 1.628}, "force_constant_eV_per_Å2": 28.2}, {"assignment": "Si–O stretch of OH on Si", "at": "O97", "share_percent": 45, "mixed_with": "bend of OH on Si (35%); motion of the slab's own bonds (18%)", "modes": 1, "harmonic_per_cm": {"r²SCAN+rVV10": 911, "rev-vdW-DF2": 889, "PBEsol": 897}, "normal_intensity_km_per_mol": {"r²SCAN+rVV10": 3.4, "rev-vdW-DF2": 0.0, "PBEsol": 53}, "in_plane_intensity_km_per_mol": {"PBEsol": 39}, "bond_Å": {"r²SCAN+rVV10": 1.627, "rev-vdW-DF2": 1.64, "PBEsol": 1.633}, "force_constant_eV_per_Å2": 26.4}, {"assignment": "bend of OH on Si", "at": "O99 O100 O104 O105 O106", "share_percent": 53, "mixed_with": "Si–O stretch of OH on Si (30%); motion of the slab's own bonds (15%)", "modes": 5, "harmonic_per_cm": {"r²SCAN+rVV10": 907, "rev-vdW-DF2": 887, "PBEsol": 897}, "range_per_cm": [864, 930], "by_field_per_cm": {"normal": 910, "in_plane": 905}, "normal_intensity_km_per_mol": {"r²SCAN+rVV10": 300, "rev-vdW-DF2": 290, "PBEsol": 210}, "in_plane_intensity_km_per_mol": {"PBEsol": 690}}, {"assignment": "Si–O stretch of OH on Si and Zr", "at": "O103", "coupling_percent": 4, "modes": 1, "harmonic_per_cm": {"r²SCAN+rVV10": 823, "rev-vdW-DF2": 791, "PBEsol": 804}, "harmonic_with_D_per_cm": 794, "normal_intensity_km_per_mol": {"r²SCAN+rVV10": 10, "rev-vdW-DF2": 9.0, "PBEsol": 4.5}, "in_plane_intensity_km_per_mol": {"PBEsol": 260}, "bond_Å": {"r²SCAN+rVV10": 1.681, "rev-vdW-DF2": 1.696, "PBEsol": 1.69}, "force_constant_eV_per_Å2": 17.9}, {"assignment": "bend of OH on Hf and Zr", "at": "O117", "modes": 1, "harmonic_per_cm": {"r²SCAN+rVV10": 780, "rev-vdW-DF2": 765, "PBEsol": 747}, "harmonic_with_D_per_cm": 582, "normal_intensity_km_per_mol": {"r²SCAN+rVV10": 29, "rev-vdW-DF2": 31, "PBEsol": 46}, "in_plane_intensity_km_per_mol": {"PBEsol": 380}}, {"assignment": "Zr–O stretch of OH on Zr", "at": "O112", "share_percent": 49, "mixed_with": "motion of the slab's own bonds (27%)", "coupling_percent": 20, "modes": 1, "harmonic_per_cm": {"r²SCAN+rVV10": 644, "rev-vdW-DF2": 630, "PBEsol": 638}, "harmonic_with_D_per_cm": 627, "normal_intensity_km_per_mol": {"r²SCAN+rVV10": 0.4, "rev-vdW-DF2": 0.0, "PBEsol": 0.1}, "in_plane_intensity_km_per_mol": {"PBEsol": 180}, "bond_Å": {"r²SCAN+rVV10": 1.974, "rev-vdW-DF2": 1.982, "PBEsol": 1.972}, "force_constant_eV_per_Å2": 17.9}, {"assignment": "Hf–O stretch of O on Hf and Zr", "at": "O114", "share_percent": 40, "mixed_with": "Zr–O stretch of O on Hf and Zr (30%)", "coupling_percent": 5, "modes": 1, "harmonic_per_cm": {"r²SCAN+rVV10": 624, "rev-vdW-DF2": 606, "PBEsol": 614}, "normal_intensity_km_per_mol": {"r²SCAN+rVV10": 14, "rev-vdW-DF2": 17, "PBEsol": 11}, "in_plane_intensity_km_per_mol": {"PBEsol": 79}, "bond_Å": {"r²SCAN+rVV10": 1.953, "rev-vdW-DF2": 1.965, "PBEsol": 1.953}, "force_constant_eV_per_Å2": 17.4}, {"assignment": "bend of OH on Hf and Zr", "at": "O117", "share_percent": 29, "mixed_with": "Zr–O stretch of OH on Hf and Zr (21%); torsion of OH on Si (15%)", "coupling_percent": 6, "modes": 1, "harmonic_per_cm": {"r²SCAN+rVV10": 524, "rev-vdW-DF2": 516}, "normal_intensity_km_per_mol": {"r²SCAN+rVV10": 2.9, "rev-vdW-DF2": 2.7}}, {"assignment": "torsion of OH on Si", "at": "O97", "share_percent": 49, "mixed_with": "bend of OH on Hf and Zr (16%)", "coupling_percent": 5, "modes": 1, "harmonic_per_cm": {"r²SCAN+rVV10": 504, "rev-vdW-DF2": 503}, "normal_intensity_km_per_mol": {"r²SCAN+rVV10": 2.3, "rev-vdW-DF2": 2.5}}, {"assignment": "bend of OH on Hf and Zr", "at": "O117", "share_percent": 53, "mixed_with": "Zr–O stretch of OH on Hf and Zr (29%)", "modes": 1, "harmonic_per_cm": {"r²SCAN+rVV10": 467, "rev-vdW-DF2": 459, "PBEsol": 458}, "normal_intensity_km_per_mol": {"r²SCAN+rVV10": 66, "rev-vdW-DF2": 81, "PBEsol": 69}, "in_plane_intensity_km_per_mol": {"PBEsol": 160}}, {"assignment": "bend of OH on Zr", "at": "O112", "share_percent": 59, "mixed_with": "torsion of OH on Si (18%)", "modes": 1, "harmonic_per_cm": {"r²SCAN+rVV10": 466, "rev-vdW-DF2": 466, "PBEsol": 484}, "harmonic_with_D_per_cm": 363, "normal_intensity_km_per_mol": {"r²SCAN+rVV10": 30, "rev-vdW-DF2": 1.6, "PBEsol": 7.3}, "in_plane_intensity_km_per_mol": {"PBEsol": 75}}, {"assignment": "Hf–O stretch of OH on Hf and Zr", "at": "O117", "share_percent": 59, "coupling_percent": 11, "modes": 1, "harmonic_per_cm": {"r²SCAN+rVV10": 396, "rev-vdW-DF2": 385, "PBEsol": 395}, "harmonic_with_D_per_cm": 373, "normal_intensity_km_per_mol": {"r²SCAN+rVV10": 2.8, "rev-vdW-DF2": 4.0, "PBEsol": 0.5}, "in_plane_intensity_km_per_mol": {"PBEsol": 18}, "bond_Å": {"r²SCAN+rVV10": 2.169, "rev-vdW-DF2": 2.181, "PBEsol": 2.159}, "force_constant_eV_per_Å2": 5.6}, {"assignment": "torsion of OH on Zr", "at": "O112", "coupling_percent": 17, "modes": 1, "harmonic_per_cm": {"r²SCAN+rVV10": 368, "rev-vdW-DF2": 362, "PBEsol": 366}, "harmonic_with_D_per_cm": 294, "normal_intensity_km_per_mol": {"r²SCAN+rVV10": 7.7, "rev-vdW-DF2": 4.8, "PBEsol": 1.8}, "in_plane_intensity_km_per_mol": {"PBEsol": 44}}, {"assignment": "Hf–Cl stretch of Cl on Hf", "at": "Cl121", "share_percent": 65, "coupling_percent": 28, "modes": 1, "harmonic_per_cm": {"r²SCAN+rVV10": 327, "rev-vdW-DF2": 319, "PBEsol": 323}, "harmonic_with_D_per_cm": 321, "normal_intensity_km_per_mol": {"r²SCAN+rVV10": 0.0, "rev-vdW-DF2": 0.0, "PBEsol": 0.6}, "in_plane_intensity_km_per_mol": {"PBEsol": 53}, "bond_Å": {"r²SCAN+rVV10": 2.391, "rev-vdW-DF2": 2.398, "PBEsol": 2.387}, "force_constant_eV_per_Å2": 10.1}, {"assignment": "antisymmetric Hf–Cl stretch of Cl on Hf", "at": "Cl123", "coupling_percent": 7, "modes": 1, "harmonic_per_cm": {"r²SCAN+rVV10": 311, "rev-vdW-DF2": 302, "PBEsol": 304}, "normal_intensity_km_per_mol": {"r²SCAN+rVV10": 0.3, "rev-vdW-DF2": 0.1, "PBEsol": 1.1}, "in_plane_intensity_km_per_mol": {"PBEsol": 91}, "bond_Å": {"r²SCAN+rVV10": 2.403, "rev-vdW-DF2": 2.414, "PBEsol": 2.402}, "force_constant_eV_per_Å2": 9.8}], "strongest_left_out_for_their_coupling": ["Hf–O stretch of O on Hf and Zr", "torsion of OH on Si", "bend of OH on Si and Zr", "Zr–O stretch of O on Si and Zr", "Hf–Cl stretch of Cl on Hf", "Zr–O stretch of OH on Si and Zr"], "agreement": "rev-vdW-DF2's wavenumbers lie a mean 2.6% below r²SCAN+rVV10's, and it agrees on the order of 72 of 72 pairs of bands 20 to 200 cm⁻¹ apart. PBEsol's wavenumbers lie a mean 2.4% below r²SCAN+rVV10's, and it agrees on the order of 55 of 56 pairs of bands 20 to 200 cm⁻¹ apart.", "positions_Å": "Si73 4.96 7.44 11.08; Si74 1.25 10.58 11.02; Si75 -4.13 4.25 11.13; Si76 -2.48 13.74 11.13; Si81 5.07 12.20 11.44; Si82 1.35 15.42 11.56; Si83 8.83 9.04 11.56; Si84 -0.30 5.93 11.56; O97 5.07 8.28 12.47; O98 1.52 11.24 12.48; O99 -3.99 4.91 12.60; O100 -2.40 14.32 12.64; H101 -3.10 4.92 12.99; H102 -1.55 14.62 12.98; O103 4.72 11.43 12.89; O104 1.03 14.79 13.01; O105 8.72 8.40 13.04; O106 -0.54 5.26 13.01; H107 5.09 10.53 12.98; H108 1.72 14.36 13.55; H109 8.35 7.52 13.12; H110 -0.29 5.80 13.77; Zr111 2.71 11.38 14.00; O112 2.85 13.26 14.59; H113 3.29 13.82 15.23; O114 3.53 9.69 14.59; H115 4.61 7.93 13.25; H116 0.37 10.63 15.37; O117 1.33 10.53 15.36; Hf119 2.24 8.56 15.52; Cl121 3.21 6.58 14.60; Cl122 2.69 8.51 17.79; Cl123 0.00 7.87 14.97"}, "difference_spectrum": {"about": "r²SCAN+rVV10's harmonic spectrum of the moving groups alone, after the step less before, for a field along the normal, with Gaussian lines 20 cm⁻¹ wide at half height. These are its largest peaks above 1150 cm⁻¹ that come from the bands given, each as the km/mol of one line of the same height. A band that only shifts makes a loss beside a gain, though one of the two can be too low or too weak to be listed. Gases aren't included. Nor are any groups that were held, whose intensities can change by as much or more, as an adsorbate screens or turns them.", "peaks": [{"per_cm": 3917, "loss": 120, "mostly": "O–H stretch of OH on Zr"}, {"per_cm": 3845, "gain": 33, "mostly": "O–H stretch of OH on Zr"}, {"per_cm": 3800, "loss": 19, "mostly": "O–H stretch of OH on Zr"}, {"per_cm": 3778, "gain": 11, "mostly": "O–H stretch of weakly hydrogen-bonded OH on Si"}, {"per_cm": 3752, "loss": 3.8, "mostly": "O–H stretch of weakly hydrogen-bonded OH on Si"}, {"per_cm": 3694, "gain": 140, "mostly": "O–H stretch of weakly hydrogen-bonded OH on Si"}, {"per_cm": 3636, "gain": 160, "mostly": "O–H stretch of weakly hydrogen-bonded OH on Si"}, {"per_cm": 3546, "gain": 130, "mostly": "O–H stretch of hydrogen-bonded OH on Si"}, {"per_cm": 3370, "loss": 350, "mostly": "O–H stretch of hydrogen-bonded OH on Si"}, {"per_cm": 3334, "loss": 95, "mostly": "O–H stretch of hydrogen-bonded OH on Si"}]}, "run_times": ["r²SCAN+rVV10 relaxation in VASP, after a rough warm-up in PBEsol, 2 runs (118 to 121 atoms): 621 to 1,183 s each on 32 vCPUs (AMD EPYC).", "r²SCAN+rVV10 force constants and dipole derivatives by finite differences in VASP, after a rough warm-up in PBEsol, 31 runs (118 to 121 atoms): 1,312 to 8,854 s each on 32 vCPUs (AMD EPYC, Intel Xeon).", "rev-vdW-DF2 relaxation in VASP, after a rough warm-up in PBEsol, 2 runs (118 to 121 atoms): 1,780 to 3,261 s each on 16 vCPUs (AMD EPYC).", "rev-vdW-DF2 force constants and dipole derivatives by finite differences in VASP, after a rough warm-up in PBEsol, 27 runs (118 to 121 atoms): 1,080 to 19,395 s each on 16 vCPUs (AMD EPYC, Intel Xeon).", "PBEsol relaxation in VASP, after a rough warm-up in PBEsol, 2 runs (118 to 121 atoms): 1,108 to 2,621 s each on 16 vCPUs (Intel Xeon).", "PBEsol force constants and dipole derivatives by finite differences in VASP, after a rough warm-up in PBEsol, 27 runs (118 to 121 atoms): 595 to 5,109 s each on 16 vCPUs (AMD EPYC, Intel Xeon).", "PBEsol Born charges by perturbation theory in VASP, after a rough warm-up in PBEsol, 2 runs (118 to 121 atoms): 3,824 to 28,048 s each on 16 vCPUs (AMD EPYC, Intel Xeon)."]}